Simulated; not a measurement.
{"formula": "Ba2La2Si4O13", "space_group": "P-1", "property": "band gap under pressure", "method": {"name": "r²SCAN, from cells of slightly less and more volume with the shape and atoms relaxed, at 0 K", "program": "dft", "known_error": "In our tests of r²SCAN on nine mostly stiff crystals without moments, the gap's dE/d ln V was on average 1.0 eV from the measured one and its dE/dP 7 meV per GPa, though a soft crystal's error per GPa can be many times that."}, "notes": ["The remaining notes are on the crystal's structure and ground state.", "The gap in r²SCAN is typically 20 to 30% too narrow, by our tests."], "values": {"gap_slope_with_pressure_meV_per_GPa": 69.2, "gap_slope_with_log_volume_eV": -6.36, "least_direct_gap_slope_with_log_volume_eV": -6.53, "hydrostatic_bulk_modulus_GPa": 91.9}, "structure": {"cell": {"a": 6.737, "b": 8.986, "c": 10.232, "alpha": 86.69, "beta": 73.51, "gamma": 86.55}, "sites": [["Ba", "2i", 0.2231, 0.3326, 0.0573], ["Ba", "2i", 0.2442, 0.172, 0.4222], ["La", "2i", 0.1883, 0.8906, 0.1039], ["La", "2i", 0.3087, 0.6218, 0.3989], ["Si", "2i", 0.1118, 0.4316, 0.6753], ["Si", "2i", 0.1986, 0.8773, 0.6563], ["Si", "2i", 0.3214, 0.6138, 0.8221], ["Si", "2i", 0.3933, 0.0599, 0.8129], ["O", "2i", 0.0164, 0.43, 0.3771], ["O", "2i", 0.0247, 0.7151, 0.2982], ["O", "2i", 0.0277, 0.1092, 0.2387], ["O", "2i", 0.1597, 0.4807, 0.8169], ["O", "2i", 0.1717, 0.0885, 0.9255], ["O", "2i", 0.193, 0.8739, 0.5009], ["O", "2i", 0.2094, 0.6818, 0.9666], ["O", "2i", 0.3341, 0.4021, 0.5621], ["O", "2i", 0.3314, 0.726, 0.6871], ["O", "2i", 0.3468, 0.0152, 0.6679], ["O", "2i", 0.4489, 0.4567, 0.1999], ["O", "2i", 0.4749, 0.0762, 0.1344], ["O", "2i", 0.4726, 0.7927, 0.2081]], "relaxed_in": "r²SCAN", "starting_structure": "a guess, made by putting other elements into another crystal's structure, and relaxing or resizing it with learned potentials"}, "ground_state": {"method": "r²SCAN", "program": "dft", "energy_above_hull_meV_per_atom": 0, "band_gap_eV": 5.66, "magnetic_order": "none"}, "notes_on_the_results": {"notes": ["With 2% less and more volume (steps of 0.02 in ln V), and the shape and atoms relaxed, the pressure changes by +1.93 and −1.75 GPa, which is a bulk modulus of 91.9 GPa. Each 1% of volume changes a by 0.25%, b by 0.35% and c by 0.37%, and the angles too.", "The r²SCAN gap changes by +126 meV when squeezed and by −129 meV when stretched, so dE/d ln V is −6.36 eV and dE/dP is 69.2 meV per GPa.", "The least direct gap changes by +129 meV when squeezed and by −132 meV when stretched, so its dE/d ln V is −6.53 eV and its dE/dP is 71.1 meV per GPa."]}, "run_times": {"this_property": ["r²SCAN relaxation in a fixed cell, 9 runs (42 atoms, 72 k-points): from 47 s (4 steps) to 2.9 min (6 steps) on 16 vCPUs, summing to 16 min.", "r²SCAN single point with band energies, 3 runs (42 atoms): from 34 s (18 k-points, bands at 39 k-points) to 89 s (24 k-points, bands at 82 k-points) on 16 vCPUs (Intel Xeon), summing to 2.6 min.", "Together these used 4.9 vCPU-hours."]}}